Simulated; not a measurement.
{"formula": "LaCoS3", "space_group": "Pnma", "property": "band gap under pressure", "method": {"name": "r²SCAN, from cells of slightly less and more volume with the shape and atoms relaxed, at 0 K", "program": "dft", "known_error": "In our tests of r²SCAN on nine mostly stiff crystals without moments, the gap's dE/d ln V was on average 1.0 eV from the measured one and its dE/dP 7 meV per GPa, though a soft crystal's error per GPa can be many times that."}, "caution": "Some of these results are doubtful; see the notes after them.", "structure": {"cell": {"a": 7.717, "b": 3.703, "c": 13.017}, "sites": [["La", "4c", 0.0943, 0.25, 0.17], ["Co", "4c", 0.3383, 0.25, 0.9506], ["S", "4c", 0.1972, 0.25, 0.7939], ["S", "4c", 0.3297, 0.25, 0.5011], ["S", "4c", 0.4941, 0.25, 0.0951]], "relaxed_in": "r²SCAN", "starting_structure": "a calculated one from the Alexandria database"}, "values": {"gap_slope_with_pressure_meV_per_GPa": -8.4, "gap_slope_with_log_volume_eV": 0.81, "least_direct_gap_slope_with_log_volume_eV": 0.7, "hydrostatic_bulk_modulus_GPa": 97.2}, "ground_state": {"method": "r²SCAN", "program": "dft", "energy_above_hull_meV_per_atom": 71, "band_gap_eV": 0.36, "magnetic_order": "none"}, "notes_on_the_results": {"notes": ["With 1% less and more volume (steps of 0.01 in ln V), and the shape and atoms relaxed, the pressure changes by +1.00 and −0.95 GPa, which is a bulk modulus of 97.2 GPa. Each 1% of volume changes a by 0.39%, b by 0.26% and c by 0.34%.", "The r²SCAN gap changes by −8 meV when squeezed and by +8 meV when stretched, so dE/d ln V is 0.81 eV and dE/dP is −8.4 meV per GPa.", "The least direct gap changes by −7 meV when squeezed and by +7 meV when stretched, so its dE/d ln V is 0.70 eV and its dE/dP is −7.2 meV per GPa.", "A slope of under 1 eV in the volume is within the method's error, so even its sign is unsure.", "The remaining notes are on the crystal's structure and ground state.", "In r²SCAN, a gap as narrow as this crystal's is often half the real one, or less."]}, "run_times": {"this_property": ["r²SCAN relaxation in a fixed cell, 6 runs (20 atoms, 112 k-points): from 14 s (3 steps) to 45 s (4 steps) on 16 vCPUs, summing to 2.6 min.", "r²SCAN single point with band energies, 3 runs (20 atoms, 56 k-points, bands at 41 k-points): 16 to 18 s each on 16 vCPUs (Intel Xeon), summing to 52 s.", "Together these used 55 vCPU-minutes."]}}